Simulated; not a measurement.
{"material": "NbPt₂ on ZnO(000-1)", "family": "contacts to zinc oxide and gallium oxide", "design": {"semiconductor": "ZnO", "face": "(000-1)", "contact": "NbPt2"}, "name": "NbPt₂ on ZnO(000-1)", "semiconductor": "ZnO", "semiconductor_face": "(000-1)", "contact": "NbPt2", "contact_structure": "relaxed from COD 1523673", "contact_space_group": "Immm", "spin": "none, so any magnetic order is left out", "terminating_element": null, "segregated_element": null, "method": "Periodic cells of alternating semiconductor and contact, each with two interfaces and its own orientation of the contact, which takes the strain. The learned potential PET-MAD chose each cell's endings and arrangement. Our DFT code then relaxed all but the semiconductor's middle in r²SCAN (PAW, 480 eV). A barrier joins r²SCAN's Fermi level to the bulk's HSE06 band edges through the electrostatic potential in that middle, with spin–orbit coupling in the valence edge. It is the named face's, and the interface energy is the mean of that face's and the opposite one's. The interface energy is against the bulk semiconductor and the strained contact, whose strain energy is the learned potential's, at the chemical potentials given, which are in the middle of any range that is left free, and against the pure element for any added atoms. That with no reservoir has each cell at the potentials that favour it least, of those that the two crystals allow. A relaxation has settled once its forces are under 0.12 eV/Å and the next step promises under 0.03 eV, or once they are under 0.35 eV/Å and two steps have gained under 0.03 eV.", "check_against_measurements": {"summary": "This method failed its comparison with measurements on such contacts. Against published electron barriers of 28 contacts on ZnO and β-Ga₂O₃, it was 0.57 eV off (root mean square), and 0.28 eV too low on average. The difference between two contacts was 0.75 eV off, which is worse than the 0.25 eV of predicting none, as it makes barriers vary with the metal far more than measured ones do. Compounds and interface energies are unchecked. That comparison came before the search was made to favour stoichiometric faces, and a rerun of most of its cases was still worse than predicting none. The calculated gaps of ZnO and β-Ga₂O₃ are only 2.50 and 4.19 eV, against a measured 3.35 (as quoted in Allen's thesis, University of Canterbury, 2008) and 4.88 (as quoted by Mock et al., Physical Review B 96, 245205, 2017), so hole barriers are probably too low. So these values are this method's, and aren't known to be a real contact's.", "properties": {}}, "notes": ["on this polar face the barrier is rough, as the potential's slope in the semiconductor's middle is followed in a straight line to the face", "every interface is clean and at 0 K; the search lets the outer 3 to 4 Å of each crystal mix, which for a reactive metal can take up most or all of the contact, as that may be only 11 Å thick", "the search is short and can miss the lowest arrangement, and the barriers have no image lowering or band bending", "the k-mesh is shifted to leave out the zone's centre, so states at a band's very edge aren't sampled; a negative barrier means that the Fermi level lies in the band, and its size is rough", "VASP supplied the band edges' small steps from the k-mesh to the true extrema, and the spin–orbit shift", "in choosing the cells, any more or less O than a stoichiometric face has was priced at whichever end of the semiconductor's range of chemical potentials favours it least", "the search could add or remove outer atoms, so the element that meets the contact needn't be the one that usually ends this face"], "caution": "Some of these results are doubtful; see the notes after them.", "electron_barrier_eV": 0.55, "hole_barrier_eV": 1.94, "hse06_band_gap_eV": 2.5, "interface_energy_J_per_m2": 0.72, "interface_energy_with_no_reservoir_J_per_m2": 1.9, "values_are": "means over the cells", "cells_without_a_result": 0, "barrier_standard_error_eV": 0.2, "barrier_standard_error_is": "from these cells' scatter", "chemical_potentials_against_the_elements_eV": {"Zn": -1.64, "O": -1.64, "Nb": -1.16, "Pt": -0.58}, "cells": [{"contact_face": "(110)", "contact_strains_percent": [1.8, 0.6], "area_angstrom2": 63.6, "formula": "Nb19O62Pt36Zn61", "electron_barrier_eV": 1.03, "hole_barrier_eV": 1.47, "interface_energy_J_per_m2": 1.22, "rough_electron_barrier_at_the_opposite_face_eV": -0.82, "k_mesh": [4, 4, 1], "largest_force_eV_per_angstrom": 0.05, "relaxation_settled": true, "thickest_mixed_layer_angstrom": 0.3, "contact_atoms": 55, "contact_atoms_over_3.6_angstrom_from_the_semiconductors": 36, "structure_from_the_learned_potential": {"lattice_angstrom": [[6.478, 5.61, 0.0], [-8.097, 2.805, 0.0], [0.112, 2.597, 37.466]], "species": ["Nb", "Pt", "Nb", "Pt", "Nb", "Pt", "Pt", "Pt", "Pt", "Nb", "Pt", "Pt", "Pt", "Pt", "Nb", "Pt", "Pt", "Nb", "O", "O", "Zn", "Zn", "Zn", "Zn", "Zn", "Nb", "O", "O", "O", "O", "O", "Zn", "Zn", "Zn", "Zn", "Zn", "O", "O", "O", "O", "O", "Zn", "O", "O", "Zn", "Zn", "Zn", "Zn", "Zn", "Zn", "Zn", "Zn", "Zn", "O", "O", "O", "O", "O", "O", "O", "Zn", "Zn", "Zn", "Zn", "Zn", "Zn", "Zn", "O", "O", "O", "O", "O", "O", "O", "Zn", "Zn", "Zn", "Zn", "Zn", "Zn", "Zn", "O", "O", "O", "O", "O", "O", "O", "Zn", "Zn", "Zn", "Zn", "Zn", "Zn", "Zn", "O", "O", "O", "O", "O", "O", "O", "Zn", "Zn", "Zn", "Zn", "Zn", "Zn", "Zn", "O", "O", "O", "O", "O", "O", "O", "Zn", "Zn", "Zn", "Zn", "Zn", "Zn", "Zn", "O", "O", "O", "O", "O", "O", "O", "Zn", "Zn", "Zn", "Zn", "Zn", "O", "Zn", "O", "O", "O", "O", "O", "Nb", "Pt", "Nb", "Nb", "Pt", "Pt", "Pt", "Pt", "Pt", "Pt", "Pt", "Pt", "Nb", "Pt", "Pt", "Nb", "Pt", "Nb", "Nb", "Nb", "Nb", "Pt", "Pt", "Pt", "Pt", "Pt", "Pt", "Nb", "Nb", "Nb", "Pt", "Pt", "Pt", "Pt", "Pt", "Pt"], "cartesian_positions_angstrom": [[1.78, 2.186, -15.757], [1.224, 4.992, -15.684], [-1.445, 5.969, -15.69], [-0.898, 3.145, -15.709], [-3.067, 1.268, -15.695], [3.974, 4.111, -15.682], [-0.396, 0.324, -15.67], [-3.624, 4.062, -15.665], [-5.738, 2.236, -15.659], [0.561, 3.588, -13.465], [2.789, 5.47, -13.37], [-4.808, 5.484, -13.434], [-2.042, 4.518, -13.401], [-1.566, 1.692, -13.356], [-2.664, 7.319, -13.363], [-6.929, 3.569, -13.374], [0.118, 6.386, -13.357], [-4.237, 2.794, -13.282], [-2.644, 6.998, -11.285], [-4.08, 3.155, -11.377], [1.008, 4.958, -11.282], [-5.986, 2.147, -11.16], [-0.379, 0.578, -11.203], [1.724, 2.388, -11.245], [3.261, 6.724, -11.178], [-3.353, 5.246, -11.037], [-2.139, 4.429, -9.844], [-6.827, 3.552, -10.121], [1.542, 6.379, -10.115], [-1.676, 1.502, -10.066], [3.261, 2.886, -9.966], [-1.095, 3.211, -11.155], [-6.485, 3.726, -8.229], [1.649, 6.552, -8.194], [-1.619, 0.968, -8.199], [3.209, 3.706, -8.142], [-1.629, 2.798, -7.432], [-4.807, 2.842, -7.628], [-0.024, 0.014, -7.52], [3.257, 5.573, -7.59], [1.588, 2.782, -7.528], [-1.634, 6.545, -7.788], [0.024, 5.632, -7.502], [-3.265, 5.624, -7.458], [-0.033, 3.744, -7.844], [-3.163, 3.774, -8.151], [-4.85, 2.812, -5.604], [-3.267, 5.609, -5.461], [-1.646, 2.793, -5.45], [0.036, 5.625, -5.45], [-0.003, 0.035, -5.508], [1.63, 2.783, -5.51], [3.245, 5.608, -5.579], [-6.458, 3.727, -4.935], [3.217, 3.757, -4.924], [-3.262, 3.742, -4.915], [-1.615, 6.553, -4.945], [-1.632, 0.92, -4.915], [0.006, 3.739, -4.936], [1.65, 6.569, -4.944], [-6.478, 3.74, -2.929], [3.239, 3.74, -2.929], [-3.239, 3.74, -2.929], [-1.619, 6.545, -2.929], [-1.619, 0.935, -2.929], [0.0, 3.74, -2.929], [1.619, 6.545, -2.929], [-4.858, 2.805, -2.296], [-3.239, 5.61, -2.296], [-1.619, 2.805, -2.296], [0.0, 5.61, -2.296], [0.0, 0.0, -2.296], [1.619, 2.805, -2.296], [3.239, 5.61, -2.296], [-4.858, 2.805, -0.316], [-3.239, 5.61, -0.316], [-1.619, 2.805, -0.316], [0.0, 5.61, -0.316], [0.0, 0.0, -0.316], [1.619, 2.805, -0.316], [3.239, 5.61, -0.316], [-6.478, 3.74, 0.316], [3.239, 3.74, 0.316], [-3.239, 3.74, 0.316], [-1.619, 6.545, 0.316], [-1.619, 0.935, 0.316], [0.0, 3.74, 0.316], [1.619, 6.545, 0.316], [-6.478, 3.74, 2.296], [3.239, 3.74, 2.296], [-3.239, 3.74, 2.296], [-1.619, 6.545, 2.296], [-1.619, 0.935, 2.296], [0.0, 3.74, 2.296], [1.619, 6.545, 2.296], [-4.858, 2.805, 2.929], [-3.239, 5.61, 2.929], [-1.619, 2.805, 2.929], [0.0, 5.61, 2.929], [0.0, 0.0, 2.929], [1.619, 2.805, 2.929], [3.239, 5.61, 2.929], [-4.858, 2.804, 4.91], [-3.248, 5.62, 4.905], [-1.63, 2.789, 4.929], [0.007, 5.614, 4.897], [-0.01, 0.004, 4.909], [1.653, 2.802, 4.897], [3.219, 5.584, 4.906], [-6.481, 3.744, 5.537], [3.244, 3.735, 5.622], [-3.254, 3.759, 5.508], [-1.614, 6.54, 5.528], [-1.646, 0.899, 5.512], [0.028, 3.739, 5.456], [1.62, 6.546, 5.564], [-0.006, 3.677, 7.418], [-1.602, 6.521, 7.485], [1.623, 6.563, 7.53], [-3.174, 3.739, 7.498], [-1.692, 0.939, 7.505], [3.255, 3.723, 7.608], [-6.492, 3.777, 7.5], [-1.592, 2.782, 7.897], [-4.853, 2.851, 8.101], [0.014, 5.552, 8.102], [6.446, 5.6, 8.052], [1.599, 2.825, 8.225], [-3.195, 5.61, 8.226], [3.191, 5.596, 8.285], [0.045, 5.206, 9.986], [-4.777, 2.962, 10.032], [-0.047, 0.107, 9.967], [1.338, 2.932, 10.174], [-2.969, 5.504, 10.161], [-6.5, 3.79, 10.559], [3.124, 5.619, 10.228], [-2.816, 3.464, 10.352], [-1.33, 6.664, 10.616], [-1.653, 1.024, 10.658], [3.35, 3.56, 10.664], [1.331, 6.726, 10.654], [-1.912, 2.604, 11.771], [0.234, 4.146, 12.316], [-0.07, 6.978, 12.23], [3.136, 3.381, 12.59], [1.051, 1.44, 12.688], [-2.318, 5.328, 12.777], [-4.339, 3.352, 12.794], [5.274, 5.392, 12.824], [2.416, 6.045, 12.8], [-0.173, 2.812, 14.812], [-0.648, 5.674, 14.833], [4.614, 3.788, 14.933], [0.381, 0.027, 14.907], [2.545, 1.962, 14.971], [-2.351, 1.092, 14.93], [-2.801, 3.762, 14.87], [-5.126, 1.937, 14.962], [1.93, 4.717, 14.983], [0.841, 6.043, 17.202], [-4.019, 5.11, 17.236], [-0.789, 1.37, 17.211], [-3.453, 2.334, 17.194], [-1.83, 6.969, 17.186], [1.396, 3.222, 17.219], [-1.307, 4.142, 17.14], [-6.206, 3.209, 17.238], [3.526, 5.081, 17.193], [-0.248, 7.284, 19.505], [2.998, 3.549, 19.495], [-1.853, 2.614, 19.471], [-4.535, 3.561, 19.507], [5.179, 5.427, 19.484], [0.312, 4.489, 19.474], [-2.414, 5.392, 19.483], [0.817, 1.656, 19.51], [2.442, 6.339, 19.477]]}, "structure_relaxed_in_r2scan": {"lattice_angstrom": [[6.478, 5.61, 0.0], [-8.097, 2.805, 0.0], [0.245, 2.519, 37.39]], "species": ["Nb", "Pt", "Nb", "Pt", "Nb", "Pt", "Pt", "Pt", "Pt", "Nb", "Pt", "Pt", "Pt", "Pt", "Nb", "Pt", "Pt", "Nb", "O", "O", "Zn", "Zn", "Zn", "Zn", "Zn", "Nb", "O", "O", "O", "O", "O", "Zn", "Zn", "Zn", "Zn", "Zn", "O", "O", "O", "O", "O", "Zn", "O", "O", "Zn", "Zn", "Zn", "Zn", "Zn", "Zn", "Zn", "Zn", "Zn", "O", "O", "O", "O", "O", "O", "O", "Zn", "Zn", "Zn", "Zn", "Zn", "Zn", "Zn", "O", "O", "O", "O", "O", "O", "O", "Zn", "Zn", "Zn", "Zn", "Zn", "Zn", "Zn", "O", "O", "O", "O", "O", "O", "O", "Zn", "Zn", "Zn", "Zn", "Zn", "Zn", "Zn", "O", "O", "O", "O", "O", "O", "O", "Zn", "Zn", "Zn", "Zn", "Zn", "Zn", "Zn", "O", "O", "O", "O", "O", "O", "O", "Zn", "Zn", "Zn", "Zn", "Zn", "Zn", "Zn", "O", "O", "O", "O", "O", "O", "O", "Zn", "Zn", "Zn", "Zn", "Zn", "O", "Zn", "O", "O", "O", "O", "O", "Nb", "Pt", "Nb", "Nb", "Pt", "Pt", "Pt", "Pt", "Pt", "Pt", "Pt", "Pt", "Nb", "Pt", "Pt", "Nb", "Pt", "Nb", "Nb", "Nb", "Nb", "Pt", "Pt", "Pt", "Pt", "Pt", "Pt", "Nb", "Nb", "Nb", "Pt", "Pt", "Pt", "Pt", "Pt", "Pt"], "cartesian_positions_angstrom": [[1.749, 2.214, -15.719], [1.17, 5.022, -15.649], [-1.5, 6.0, -15.655], [-0.941, 3.184, -15.701], [-3.092, 1.3, -15.666], [3.94, 4.136, -15.693], [-0.421, 0.332, -15.66], [-3.669, 4.078, -15.655], [-5.769, 2.254, -15.66], [0.546, 3.594, -13.46], [2.772, 5.473, -13.365], [-4.811, 5.505, -13.426], [-2.062, 4.502, -13.395], [-1.548, 1.7, -13.346], [-2.703, 7.344, -13.323], [-6.948, 3.574, -13.375], [0.114, 6.394, -13.353], [-4.259, 2.789, -13.282], [-2.656, 7.006, -11.267], [-4.088, 3.144, -11.372], [1.027, 4.975, -11.289], [-6.005, 2.132, -11.166], [-0.378, 0.616, -11.192], [1.722, 2.393, -11.263], [3.272, 6.736, -11.195], [-3.349, 5.242, -11.053], [-2.124, 4.439, -9.841], [-6.829, 3.531, -10.113], [1.561, 6.387, -10.114], [-1.691, 1.507, -10.048], [3.251, 2.867, -9.989], [-1.055, 3.25, -11.148], [-6.471, 3.717, -8.242], [1.667, 6.55, -8.209], [-1.61, 0.954, -8.204], [3.217, 3.687, -8.181], [-1.609, 2.794, -7.428], [-4.787, 2.838, -7.62], [-0.015, -0.009, -7.517], [3.265, 5.55, -7.584], [1.588, 2.775, -7.534], [-1.63, 6.524, -7.832], [0.027, 5.618, -7.515], [-3.259, 5.608, -7.46], [-0.026, 3.736, -7.927], [-3.138, 3.758, -8.187], [-4.842, 2.809, -5.613], [-3.262, 5.601, -5.476], [-1.635, 2.792, -5.462], [0.039, 5.617, -5.478], [0.002, 0.024, -5.521], [1.631, 2.78, -5.532], [3.25, 5.597, -5.589], [-6.455, 3.721, -4.928], [3.221, 3.747, -4.913], [-3.255, 3.734, -4.902], [-1.609, 6.543, -4.933], [-1.627, 0.914, -4.907], [0.014, 3.736, -4.92], [1.653, 6.562, -4.938], [-6.478, 3.74, -2.929], [3.239, 3.74, -2.929], [-3.239, 3.74, -2.929], [-1.619, 6.545, -2.929], [-1.619, 0.935, -2.929], [0.0, 3.74, -2.929], [1.619, 6.545, -2.929], [-4.858, 2.805, -2.296], [-3.239, 5.61, -2.296], [-1.619, 2.805, -2.296], [0.0, 5.61, -2.296], [0.0, 0.0, -2.296], [1.619, 2.805, -2.296], [3.239, 5.61, -2.296], [-4.858, 2.805, -0.316], [-3.239, 5.61, -0.316], [-1.619, 2.805, -0.316], [0.0, 5.61, -0.316], [0.0, 0.0, -0.316], [1.619, 2.805, -0.316], [3.239, 5.61, -0.316], [-6.478, 3.74, 0.316], [3.239, 3.74, 0.316], [-3.239, 3.74, 0.316], [-1.619, 6.545, 0.316], [-1.619, 0.935, 0.316], [0.0, 3.74, 0.316], [1.619, 6.545, 0.316], [-6.478, 3.74, 2.296], [3.239, 3.74, 2.296], [-3.239, 3.74, 2.296], [-1.619, 6.545, 2.296], [-1.619, 0.935, 2.296], [0.0, 3.74, 2.296], [1.619, 6.545, 2.296], [-4.858, 2.805, 2.929], [-3.239, 5.61, 2.929], [-1.619, 2.805, 2.929], [0.0, 5.61, 2.929], [0.0, 0.0, 2.929], [1.619, 2.805, 2.929], [3.239, 5.61, 2.929], [-4.864, 2.816, 4.921], [-3.251, 5.627, 4.913], [-1.633, 2.798, 4.945], [0.002, 5.623, 4.902], [-0.014, 0.011, 4.918], [1.65, 2.81, 4.905], [3.215, 5.59, 4.914], [-6.49, 3.753, 5.535], [3.242, 3.742, 5.619], [-3.259, 3.768, 5.502], [-1.619, 6.545, 5.526], [-1.651, 0.904, 5.502], [0.026, 3.749, 5.445], [1.615, 6.554, 5.551], [-0.008, 3.707, 7.418], [-1.615, 6.532, 7.493], [1.609, 6.58, 7.527], [-3.188, 3.747, 7.512], [-1.7, 0.95, 7.512], [3.251, 3.736, 7.62], [-6.514, 3.799, 7.513], [-1.595, 2.798, 7.867], [-4.873, 2.866, 8.075], [0.003, 5.575, 8.105], [6.434, 5.608, 8.048], [1.588, 2.851, 8.218], [-3.203, 5.616, 8.235], [3.18, 5.614, 8.265], [0.052, 5.282, 10.004], [-4.824, 2.98, 10.02], [-0.065, 0.104, 9.974], [1.297, 2.97, 10.169], [-2.97, 5.493, 10.175], [-6.534, 3.84, 10.529], [3.081, 5.68, 10.221], [-2.877, 3.454, 10.371], [-1.345, 6.675, 10.653], [-1.678, 1.016, 10.667], [3.326, 3.61, 10.644], [1.344, 6.754, 10.657], [-1.924, 2.614, 11.803], [0.226, 4.127, 12.279], [-0.104, 6.981, 12.32], [3.192, 3.34, 12.554], [1.047, 1.428, 12.689], [-2.32, 5.326, 12.783], [-4.355, 3.371, 12.809], [5.169, 5.438, 12.806], [2.399, 6.068, 12.81], [-0.188, 2.822, 14.758], [-0.676, 5.671, 14.858], [4.596, 3.814, 14.939], [0.364, 0.036, 14.888], [2.524, 1.976, 14.958], [-2.368, 1.082, 14.951], [-2.786, 3.73, 14.869], [-5.143, 1.926, 14.97], [1.929, 4.679, 14.931], [0.862, 6.004, 17.179], [-3.976, 5.086, 17.195], [-0.761, 1.352, 17.172], [-3.428, 2.315, 17.183], [-1.81, 6.953, 17.152], [1.426, 3.19, 17.18], [-1.279, 4.12, 17.151], [-6.168, 3.178, 17.212], [3.543, 5.057, 17.172], [-0.185, 7.244, 19.464], [3.053, 3.501, 19.459], [-1.792, 2.571, 19.443], [-4.473, 3.522, 19.459], [5.239, 5.377, 19.44], [0.38, 4.437, 19.434], [-2.351, 5.364, 19.449], [0.882, 1.613, 19.468], [2.502, 6.3, 19.452]]}}, {"contact_face": "(001)", "contact_strains_percent": [2.0, -0.1], "area_angstrom2": 45.4, "formula": "Nb16O45Pt24Zn40", "electron_barrier_eV": 0.46, "hole_barrier_eV": 2.04, "interface_energy_J_per_m2": 0.01, "rough_electron_barrier_at_the_opposite_face_eV": -1.02, "k_mesh": [6, 4, 1], "largest_force_eV_per_angstrom": 0.069, "relaxation_settled": true, "thickest_mixed_layer_angstrom": 0.3, "contact_atoms": 40, "contact_atoms_over_3.6_angstrom_from_the_semiconductors": 23, "structure_from_the_learned_potential": {"lattice_angstrom": [[4.858, 2.805, 0.0], [-6.478, 5.61, 0.0], [2.96, 0.558, 36.703]], "species": ["Pt", "Pt", "Pt", "Pt", "Pt", "Pt", "Pt", "Pt", "Nb", "Nb", "Nb", "Nb", "Nb", "O", "O", "O", "O", "O", "O", "Zn", "Zn", "O", "Zn", "O", "O", "O", "Zn", "Zn", "Zn", "Zn", "Zn", "Zn", "Zn", "O", "O", "O", "O", "O", "Zn", "Zn", "Zn", "Zn", "Zn", "O", "O", "O", "O", "O", "Zn", "Zn", "Zn", "Zn", "Zn", "O", "O", "O", "O", "O", "Zn", "Zn", "Zn", "Zn", "Zn", "O", "O", "O", "O", "O", "Zn", "Zn", "Zn", "Zn", "Zn", "O", "O", "O", "O", "O", "Zn", "Zn", "Zn", "Zn", "Zn", "O", "O", "O", "O", "O", "Zn", "Zn", "Zn", "Zn", "O", "O", "O", "O", "O", "Nb", "Nb", "Nb", "Zn", "Pt", "Pt", "Pt", "Pt", "Pt", "Pt", "Pt", "Pt", "Nb", "Nb", "Nb", "Nb", "Pt", "Pt", "Pt", "Pt", "Pt", "Pt", "Pt", "Pt", "Nb", "Nb", "Nb", "Nb"], "cartesian_positions_angstrom": [[-3.932, 7.177, -14.361], [0.548, 5.055, -14.341], [-1.883, 3.648, -14.342], [-1.498, 8.59, -14.3], [2.765, 4.045, -12.81], [0.327, 2.632, -12.8], [-1.728, 6.113, -12.897], [-4.089, 4.717, -12.817], [-1.841, 3.612, -11.593], [-3.858, 7.131, -11.619], [-1.53, 8.664, -11.459], [-0.065, 5.94, -10.959], [1.447, 3.517, -10.481], [1.828, 5.594, -10.085], [-0.524, 4.083, -10.028], [3.351, 2.906, -10.021], [1.126, 1.478, -10.059], [-0.829, 7.216, -9.848], [1.583, 2.852, -7.59], [-4.874, 6.536, -8.199], [-1.607, 6.621, -8.082], [-3.218, 5.593, -7.669], [3.313, 3.674, -8.084], [-0.004, 5.644, -7.482], [-1.647, 2.729, -7.49], [0.05, 0.033, -7.408], [-0.11, 3.774, -7.946], [-3.224, 3.68, -8.144], [-3.238, 5.615, -5.589], [-1.635, 2.791, -5.476], [0.001, 5.627, -5.477], [0.017, 0.011, -5.442], [1.618, 2.806, -5.545], [1.654, 0.949, -4.937], [-3.238, 3.768, -4.938], [-1.638, 6.537, -4.932], [3.225, 3.731, -4.919], [-0.001, 3.737, -4.943], [1.619, 0.935, -2.929], [-3.239, 3.74, -2.929], [-1.619, 6.545, -2.929], [3.239, 3.74, -2.929], [0.0, 3.74, -2.929], [-3.239, 5.61, -2.296], [-1.619, 2.805, -2.296], [0.0, 5.61, -2.296], [0.0, 0.0, -2.296], [1.619, 2.805, -2.296], [-3.239, 5.61, -0.316], [-1.619, 2.805, -0.316], [0.0, 5.61, -0.316], [0.0, 0.0, -0.316], [1.619, 2.805, -0.316], [1.619, 0.935, 0.316], [-3.239, 3.74, 0.316], [-1.619, 6.545, 0.316], [3.239, 3.74, 0.316], [0.0, 3.74, 0.316], [1.619, 0.935, 2.296], [-3.239, 3.74, 2.296], [-1.619, 6.545, 2.296], [3.239, 3.74, 2.296], [0.0, 3.74, 2.296], [-3.239, 5.61, 2.929], [-1.619, 2.805, 2.929], [0.0, 5.61, 2.929], [0.0, 0.0, 2.929], [1.619, 2.805, 2.929], [-3.253, 5.606, 4.893], [-1.618, 2.788, 4.892], [0.0, 5.603, 4.906], [-0.004, 0.012, 4.9], [1.628, 2.798, 4.918], [1.618, 0.921, 5.552], [-3.229, 3.738, 5.539], [-1.63, 6.546, 5.519], [3.248, 3.743, 5.568], [-0.012, 3.733, 5.521], [-1.659, 6.559, 7.461], [-3.184, 3.752, 7.488], [0.032, 3.659, 7.488], [1.6, 0.989, 7.535], [3.196, 3.71, 7.555], [0.004, 5.608, 7.997], [1.613, 2.808, 8.1], [-1.617, 8.391, 8.199], [-3.251, 5.606, 8.18], [-1.621, 2.794, 8.254], [0.043, 5.529, 9.862], [-1.541, 8.332, 10.116], [-3.302, 5.788, 10.105], [-1.536, 2.742, 10.177], [-1.574, 6.458, 10.739], [-3.324, 3.756, 10.74], [1.628, 1.048, 10.86], [-0.401, 4.071, 11.039], [-0.94, 1.186, 11.238], [-1.154, 5.273, 12.447], [0.741, 1.632, 12.48], [-3.587, 3.827, 12.687], [3.115, 3.11, 12.805], [-3.416, 6.304, 13.769], [-0.97, 7.751, 13.775], [1.023, 4.165, 13.8], [-1.39, 2.825, 13.887], [-1.157, 5.305, 15.315], [0.865, 1.776, 15.335], [3.312, 3.158, 15.404], [-3.591, 3.885, 15.426], [1.065, 4.225, 16.742], [-0.96, 7.727, 16.746], [-1.362, 2.826, 16.751], [-3.383, 6.33, 16.748], [0.867, 1.769, 18.136], [-1.16, 5.274, 18.13], [3.292, 3.176, 18.149], [-3.588, 3.875, 18.169], [1.064, 4.226, 19.571], [-0.958, 7.731, 19.569], [-1.358, 2.824, 19.583], [-3.384, 6.332, 19.589], [-3.584, 3.876, 20.958], [0.862, 1.768, 20.956], [-1.162, 5.275, 20.97], [3.289, 3.178, 20.958]]}, "structure_relaxed_in_r2scan": {"lattice_angstrom": [[4.858, 2.805, 0.0], [-6.478, 5.61, 0.0], [2.95, 0.559, 36.672]], "species": ["Pt", "Pt", "Pt", "Pt", "Pt", "Pt", "Pt", "Pt", "Nb", "Nb", "Nb", "Nb", "Nb", "O", "O", "O", "O", "O", "O", "Zn", "Zn", "O", "Zn", "O", "O", "O", "Zn", "Zn", "Zn", "Zn", "Zn", "Zn", "Zn", "O", "O", "O", "O", "O", "Zn", "Zn", "Zn", "Zn", "Zn", "O", "O", "O", "O", "O", "Zn", "Zn", "Zn", "Zn", "Zn", "O", "O", "O", "O", "O", "Zn", "Zn", "Zn", "Zn", "Zn", "O", "O", "O", "O", "O", "Zn", "Zn", "Zn", "Zn", "Zn", "O", "O", "O", "O", "O", "Zn", "Zn", "Zn", "Zn", "Zn", "O", "O", "O", "O", "O", "Zn", "Zn", "Zn", "Zn", "O", "O", "O", "O", "O", "Nb", "Nb", "Nb", "Zn", "Pt", "Pt", "Pt", "Pt", "Pt", "Pt", "Pt", "Pt", "Nb", "Nb", "Nb", "Nb", "Pt", "Pt", "Pt", "Pt", "Pt", "Pt", "Pt", "Pt", "Nb", "Nb", "Nb", "Nb"], "cartesian_positions_angstrom": [[-3.926, 7.184, -14.35], [0.546, 5.069, -14.354], [-1.89, 3.66, -14.321], [-1.475, 8.567, -14.302], [2.782, 4.02, -12.837], [0.328, 2.638, -12.808], [-1.716, 6.074, -12.892], [-4.08, 4.71, -12.824], [-1.852, 3.558, -11.613], [-3.836, 7.109, -11.647], [-1.526, 8.676, -11.462], [-0.081, 5.998, -10.974], [1.476, 3.455, -10.491], [1.785, 5.573, -10.108], [-0.494, 4.122, -10.082], [3.367, 2.905, -10.005], [1.164, 1.438, -10.058], [-0.824, 7.225, -9.828], [1.572, 2.86, -7.614], [-4.88, 6.527, -8.19], [-1.616, 6.63, -8.074], [-3.219, 5.586, -7.676], [3.317, 3.672, -8.083], [-0.01, 5.648, -7.48], [-1.643, 2.732, -7.503], [0.045, 0.037, -7.389], [-0.121, 3.792, -7.985], [-3.226, 3.668, -8.147], [-3.24, 5.612, -5.597], [-1.635, 2.791, -5.489], [-0.001, 5.623, -5.482], [0.014, 0.013, -5.428], [1.612, 2.808, -5.569], [1.656, 0.954, -4.931], [-3.238, 3.766, -4.93], [-1.64, 6.532, -4.922], [3.215, 3.732, -4.912], [-0.003, 3.734, -4.935], [1.619, 0.935, -2.929], [-3.239, 3.74, -2.929], [-1.619, 6.545, -2.929], [3.239, 3.74, -2.929], [0.0, 3.74, -2.929], [-3.239, 5.61, -2.296], [-1.619, 2.805, -2.296], [0.0, 5.61, -2.296], [0.0, 0.0, -2.296], [1.619, 2.805, -2.296], [-3.239, 5.61, -0.316], [-1.619, 2.805, -0.316], [0.0, 5.61, -0.316], [0.0, 0.0, -0.316], [1.619, 2.805, -0.316], [1.619, 0.935, 0.316], [-3.239, 3.74, 0.316], [-1.619, 6.545, 0.316], [3.239, 3.74, 0.316], [0.0, 3.74, 0.316], [1.619, 0.935, 2.296], [-3.239, 3.74, 2.296], [-1.619, 6.545, 2.296], [3.239, 3.74, 2.296], [0.0, 3.74, 2.296], [-3.239, 5.61, 2.929], [-1.619, 2.805, 2.929], [0.0, 5.61, 2.929], [0.0, 0.0, 2.929], [1.619, 2.805, 2.929], [-3.247, 5.605, 4.901], [-1.613, 2.787, 4.899], [0.006, 5.602, 4.913], [0.002, 0.01, 4.907], [1.634, 2.798, 4.931], [1.623, 0.918, 5.545], [-3.224, 3.736, 5.535], [-1.624, 6.543, 5.516], [3.255, 3.742, 5.561], [-0.008, 3.732, 5.515], [-1.644, 6.55, 7.469], [-3.182, 3.746, 7.495], [0.034, 3.659, 7.498], [1.608, 0.98, 7.545], [3.214, 3.71, 7.566], [0.013, 5.6, 8.012], [1.624, 2.806, 8.078], [-1.607, 8.382, 8.192], [-3.239, 5.602, 8.172], [-1.613, 2.794, 8.247], [0.054, 5.541, 9.885], [-1.522, 8.335, 10.124], [-3.277, 5.782, 10.105], [-1.552, 2.756, 10.184], [-1.559, 6.454, 10.755], [-3.311, 3.761, 10.742], [1.645, 0.986, 10.874], [-0.414, 4.083, 11.057], [-0.924, 1.208, 11.191], [-1.15, 5.267, 12.494], [0.744, 1.669, 12.483], [-3.615, 3.858, 12.703], [3.119, 3.14, 12.78], [-3.433, 6.328, 13.785], [-0.999, 7.768, 13.787], [1.014, 4.173, 13.817], [-1.39, 2.814, 13.874], [-1.166, 5.308, 15.306], [0.846, 1.781, 15.306], [3.29, 3.158, 15.382], [-3.604, 3.885, 15.387], [1.057, 4.228, 16.731], [-0.972, 7.732, 16.731], [-1.371, 2.827, 16.735], [-3.4, 6.335, 16.735], [0.86, 1.775, 18.113], [-1.169, 5.28, 18.108], [3.282, 3.175, 18.137], [-3.602, 3.882, 18.139], [1.055, 4.228, 19.55], [-0.966, 7.736, 19.544], [-1.37, 2.83, 19.54], [-3.392, 6.329, 19.556], [-3.593, 3.88, 20.915], [0.853, 1.772, 20.921], [-1.164, 5.277, 20.93], [3.284, 3.178, 20.928]]}}, {"contact_face": "(001)", "contact_strains_percent": [-0.1, -4.8], "area_angstrom2": 63.6, "formula": "Nb22O64Pt36Zn57", "electron_barrier_eV": 0.64, "hole_barrier_eV": 1.86, "interface_energy_J_per_m2": -0.18, "rough_electron_barrier_at_the_opposite_face_eV": -0.69, "k_mesh": [6, 2, 1], "largest_force_eV_per_angstrom": 0.016, "relaxation_settled": true, "thickest_mixed_layer_angstrom": 1.8, "contact_atoms": 58, "contact_atoms_over_3.6_angstrom_from_the_semiconductors": 33, "structure_from_the_learned_potential": {"lattice_angstrom": [[4.858, 2.805, 0.0], [-8.097, 8.415, 0.0], [-3.095, 0.904, 37.216]], "species": ["Pt", "Pt", "Pt", "Pt", "Pt", "Pt", "Pt", "Pt", "Pt", "Pt", "Pt", "Pt", "Zn", "Nb", "Nb", "Nb", "Nb", "Nb", "O", "Nb", "O", "O", "O", "O", "O", "O", "Zn", "O", "Zn", "Zn", "Zn", "O", "Zn", "O", "Zn", "O", "Zn", "O", "O", "O", "Zn", "Zn", "Zn", "Zn", "Zn", "Zn", "Zn", "O", "O", "O", "O", "O", "O", "O", "Zn", "Zn", "Zn", "Zn", "Zn", "Zn", "Zn", "O", "O", "O", "O", "O", "O", "O", "Zn", "Zn", "Zn", "Zn", "Zn", "Zn", "Zn", "O", "O", "O", "O", "O", "O", "O", "Zn", "Zn", "Zn", "Zn", "Zn", "Zn", "Zn", "O", "O", "O", "O", "O", "O", "O", "Zn", "Zn", "Zn", "Zn", "Zn", "Zn", "Zn", "O", "O", "O", "O", "O", "O", "O", "Zn", "Zn", "Zn", "Zn", "Zn", "Zn", "Zn", "O", "O", "O", "O", "O", "O", "O", "Zn", "Zn", "Zn", "Zn", "Zn", "O", "O", "O", "O", "O", "O", "O", "O", "Nb", "Nb", "Nb", "Nb", "Zn", "Zn", "Pt", "Pt", "Pt", "Pt", "Pt", "Pt", "Pt", "Pt", "Pt", "Pt", "Pt", "Pt", "Nb", "Nb", "Nb", "Nb", "Nb", "Nb", "Pt", "Pt", "Pt", "Pt", "Pt", "Pt", "Pt", "Pt", "Pt", "Pt", "Pt", "Pt", "Nb", "Nb", "Nb", "Nb", "Nb", "Nb"], "cartesian_positions_angstrom": [[-1.961, 3.646, -14.582], [-1.447, 8.342, -14.544], [-3.842, 6.896, -14.538], [0.493, 5.019, -14.48], [-0.052, 0.334, -14.395], [2.355, 1.774, -14.396], [-4.286, 4.632, -12.917], [-1.638, 6.103, -12.921], [2.635, 4.143, -12.794], [0.196, 2.724, -12.787], [-3.59, 9.138, -12.798], [-5.908, 7.799, -12.797], [-2.126, 3.894, -12.085], [-3.726, 6.741, -11.6], [0.481, 5.058, -11.502], [2.302, 1.9, -11.447], [0.035, 0.165, -11.393], [-1.667, 8.727, -10.933], [1.82, 5.799, -10.136], [-1.101, 2.293, -10.344], [-2.422, 7.18, -10.033], [-4.81, 6.097, -10.023], [-0.36, 4.16, -9.939], [3.255, 3.105, -9.941], [0.876, 1.538, -9.948], [-2.523, 10.023, -9.886], [-3.246, 3.723, -8.247], [-1.589, 2.728, -7.676], [1.542, 0.961, -8.137], [-4.82, 6.55, -8.072], [0.033, 3.857, -7.986], [-4.869, 8.465, -7.636], [-3.209, 9.398, -8.069], [-3.205, 5.55, -7.56], [-1.683, 6.603, -8.177], [-1.603, 8.442, -7.497], [3.222, 3.563, -7.927], [-0.042, 5.74, -7.534], [1.546, 2.809, -7.412], [0.03, -0.007, -7.374], [-4.853, 8.416, -5.564], [-3.228, 5.594, -5.543], [-1.611, 8.416, -5.506], [-1.625, 2.805, -5.576], [-0.012, 5.656, -5.522], [0.017, -0.005, -5.409], [1.595, 2.808, -5.425], [1.653, 0.932, -4.908], [-4.84, 6.553, -4.953], [-3.246, 9.328, -4.921], [-3.225, 3.73, -4.945], [-1.636, 6.55, -4.922], [3.234, 3.763, -4.927], [-0.038, 3.771, -4.948], [1.619, 0.935, -2.929], [-4.858, 6.545, -2.929], [-3.239, 9.35, -2.929], [-3.239, 3.74, -2.929], [-1.619, 6.545, -2.929], [3.239, 3.74, -2.929], [0.0, 3.74, -2.929], [-4.858, 8.415, -2.296], [-3.239, 5.61, -2.296], [-1.619, 8.415, -2.296], [-1.619, 2.805, -2.296], [0.0, 5.61, -2.296], [0.0, 0.0, -2.296], [1.619, 2.805, -2.296], [-4.858, 8.415, -0.316], [-3.239, 5.61, -0.316], [-1.619, 8.415, -0.316], [-1.619, 2.805, -0.316], [0.0, 5.61, -0.316], [0.0, 0.0, -0.316], [1.619, 2.805, -0.316], [1.619, 0.935, 0.316], [-4.858, 6.545, 0.316], [-3.239, 9.35, 0.316], [-3.239, 3.74, 0.316], [-1.619, 6.545, 0.316], [3.239, 3.74, 0.316], [0.0, 3.74, 0.316], [1.619, 0.935, 2.296], [-4.858, 6.545, 2.296], [-3.239, 9.35, 2.296], [-3.239, 3.74, 2.296], [-1.619, 6.545, 2.296], [3.239, 3.74, 2.296], [0.0, 3.74, 2.296], [-4.858, 8.415, 2.929], [-3.239, 5.61, 2.929], [-1.619, 8.415, 2.929], [-1.619, 2.805, 2.929], [0.0, 5.61, 2.929], [0.0, 0.0, 2.929], [1.619, 2.805, 2.929], [-4.842, 8.358, 4.889], [-3.23, 5.611, 4.932], [-1.601, 8.362, 4.936], [-1.656, 2.842, 4.89], [-0.033, 5.647, 4.937], [0.008, -0.011, 4.882], [1.617, 2.813, 4.883], [1.641, 0.931, 5.472], [-4.855, 6.527, 5.6], [-3.245, 9.343, 5.479], [-3.25, 3.746, 5.6], [-1.648, 6.525, 5.64], [3.248, 3.757, 5.473], [-0.006, 3.734, 5.482], [-6.381, 9.356, 7.397], [3.297, 3.81, 7.398], [-3.169, 9.277, 7.424], [-0.021, 3.827, 7.429], [-3.332, 3.731, 7.599], [-4.906, 6.457, 7.599], [-1.649, 6.521, 7.758], [-8.048, 8.427, 7.987], [1.66, 2.833, 7.99], [-1.666, 8.405, 8.15], [-0.026, 5.566, 8.153], [-1.599, 2.816, 8.166], [-4.833, 8.418, 8.161], [-3.336, 5.547, 8.438], [-7.756, 8.449, 9.838], [1.833, 3.063, 9.843], [-1.299, 2.95, 10.038], [-4.561, 8.594, 10.035], [-3.723, 5.315, 10.333], [3.458, 3.82, 10.622], [1.811, 1.062, 10.619], [-3.547, 7.27, 11.099], [-1.944, 4.488, 11.108], [0.391, 3.265, 11.114], [-3.439, 9.903, 11.108], [0.527, 6.163, 11.238], [-0.857, 8.567, 11.217], [-0.372, 4.935, 12.23], [-2.365, 8.409, 12.214], [3.826, 3.039, 12.433], [1.323, 1.761, 12.433], [-2.883, 3.629, 12.782], [-4.754, 6.888, 12.779], [-2.528, 6.013, 13.816], [1.69, 4.04, 13.816], [-6.968, 7.82, 13.809], [-0.754, 2.595, 13.881], [-4.587, 9.237, 13.879], [-0.188, 7.37, 13.955], [-2.38, 8.337, 15.432], [-0.439, 4.976, 15.407], [1.403, 1.737, 15.486], [3.85, 3.11, 15.487], [-4.785, 6.912, 15.496], [-2.877, 3.606, 15.476], [1.691, 4.074, 16.894], [-0.202, 7.346, 16.844], [-6.95, 7.821, 16.924], [-0.736, 2.67, 16.892], [-2.619, 5.95, 16.858], [-4.521, 9.227, 16.926], [1.413, 1.756, 18.34], [-0.466, 5.013, 18.295], [-2.347, 8.268, 18.32], [3.843, 3.158, 18.34], [-2.896, 3.611, 18.302], [-4.774, 6.866, 18.327], [1.685, 4.092, 19.879], [-0.183, 7.326, 19.84], [-6.95, 7.83, 19.845], [-0.747, 2.692, 19.874], [-2.609, 5.92, 19.862], [-4.522, 9.232, 19.844], [-2.886, 3.587, 21.314], [-4.775, 6.884, 21.242], [1.4, 1.764, 21.295], [-0.452, 4.99, 21.31], [-2.363, 8.277, 21.241], [3.84, 3.169, 21.296]]}, "structure_relaxed_in_r2scan": {"lattice_angstrom": [[4.858, 2.805, 0.0], [-8.097, 8.415, 0.0], [-3.051, 0.853, 37.087]], "species": ["Pt", "Pt", "Pt", "Pt", "Pt", "Pt", "Pt", "Pt", "Pt", "Pt", "Pt", "Pt", "Zn", "Nb", "Nb", "Nb", "Nb", "Nb", "O", "Nb", "O", "O", "O", "O", "O", "O", "Zn", "O", "Zn", "Zn", "Zn", "O", "Zn", "O", "Zn", "O", "Zn", "O", "O", "O", "Zn", "Zn", "Zn", "Zn", "Zn", "Zn", "Zn", "O", "O", "O", "O", "O", "O", "O", "Zn", "Zn", "Zn", "Zn", "Zn", "Zn", "Zn", "O", "O", "O", "O", "O", "O", "O", "Zn", "Zn", "Zn", "Zn", "Zn", "Zn", "Zn", "O", "O", "O", "O", "O", "O", "O", "Zn", "Zn", "Zn", "Zn", "Zn", "Zn", "Zn", "O", "O", "O", "O", "O", "O", "O", "Zn", "Zn", "Zn", "Zn", "Zn", "Zn", "Zn", "O", "O", "O", "O", "O", "O", "O", "Zn", "Zn", "Zn", "Zn", "Zn", "Zn", "Zn", "O", "O", "O", "O", "O", "O", "O", "Zn", "Zn", "Zn", "Zn", "Zn", "O", "O", "O", "O", "O", "O", "O", "O", "Nb", "Nb", "Nb", "Nb", "Zn", "Zn", "Pt", "Pt", "Pt", "Pt", "Pt", "Pt", "Pt", "Pt", "Pt", "Pt", "Pt", "Pt", "Nb", "Nb", "Nb", "Nb", "Nb", "Nb", "Pt", "Pt", "Pt", "Pt", "Pt", "Pt", "Pt", "Pt", "Pt", "Pt", "Pt", "Pt", "Nb", "Nb", "Nb", "Nb", "Nb", "Nb"], "cartesian_positions_angstrom": [[-2.019, 3.708, -14.547], [-1.488, 8.399, -14.446], [-3.861, 6.926, -14.444], [0.429, 5.084, -14.384], [-0.106, 0.403, -14.365], [2.288, 1.847, -14.376], [-4.296, 4.694, -12.85], [-1.69, 6.161, -12.802], [2.602, 4.163, -12.75], [0.151, 2.746, -12.748], [-3.655, 9.217, -12.832], [-5.961, 7.882, -12.801], [-2.14, 3.894, -12.046], [-3.815, 6.839, -11.454], [0.45, 5.077, -11.476], [2.271, 1.922, -11.455], [0.039, 0.135, -11.372], [-1.574, 8.538, -11.263], [1.849, 5.81, -10.112], [-1.103, 2.28, -10.286], [-2.528, 7.304, -9.93], [-4.912, 6.058, -9.981], [-0.271, 4.1, -9.904], [3.254, 3.088, -9.913], [0.9, 1.496, -9.935], [-2.514, 9.968, -10.061], [-3.256, 3.726, -8.239], [-1.581, 2.694, -7.682], [1.562, 0.922, -8.136], [-4.842, 6.544, -8.098], [0.045, 3.861, -7.958], [-4.827, 8.473, -7.65], [-3.146, 9.356, -8.299], [-3.206, 5.541, -7.539], [-1.712, 6.64, -8.206], [-1.606, 8.451, -7.452], [3.234, 3.496, -7.899], [-0.066, 5.745, -7.528], [1.54, 2.782, -7.387], [0.054, -0.072, -7.402], [-4.83, 8.417, -5.62], [-3.228, 5.596, -5.551], [-1.616, 8.426, -5.507], [-1.622, 2.79, -5.598], [-0.019, 5.666, -5.533], [0.036, -0.034, -5.453], [1.598, 2.792, -5.416], [1.662, 0.912, -4.898], [-4.835, 6.56, -4.932], [-3.251, 9.322, -4.888], [-3.218, 3.719, -4.933], [-1.636, 6.55, -4.899], [3.251, 3.749, -4.92], [-0.039, 3.766, -4.937], [1.619, 0.935, -2.929], [-4.858, 6.545, -2.929], [-3.239, 9.35, -2.929], [-3.239, 3.74, -2.929], [-1.619, 6.545, -2.929], [3.239, 3.74, -2.929], [0.0, 3.74, -2.929], [-4.858, 8.415, -2.296], [-3.239, 5.61, -2.296], [-1.619, 8.415, -2.296], [-1.619, 2.805, -2.296], [0.0, 5.61, -2.296], [0.0, 0.0, -2.296], [1.619, 2.805, -2.296], [-4.858, 8.415, -0.316], [-3.239, 5.61, -0.316], [-1.619, 8.415, -0.316], [-1.619, 2.805, -0.316], [0.0, 5.61, -0.316], [0.0, 0.0, -0.316], [1.619, 2.805, -0.316], [1.619, 0.935, 0.316], [-4.858, 6.545, 0.316], [-3.239, 9.35, 0.316], [-3.239, 3.74, 0.316], [-1.619, 6.545, 0.316], [3.239, 3.74, 0.316], [0.0, 3.74, 0.316], [1.619, 0.935, 2.296], [-4.858, 6.545, 2.296], [-3.239, 9.35, 2.296], [-3.239, 3.74, 2.296], [-1.619, 6.545, 2.296], [3.239, 3.74, 2.296], [0.0, 3.74, 2.296], [-4.858, 8.415, 2.929], [-3.239, 5.61, 2.929], [-1.619, 8.415, 2.929], [-1.619, 2.805, 2.929], [0.0, 5.61, 2.929], [0.0, 0.0, 2.929], [1.619, 2.805, 2.929], [-4.838, 8.364, 4.893], [-3.226, 5.615, 4.935], [-1.597, 8.368, 4.949], [-1.651, 2.846, 4.894], [-0.028, 5.65, 4.95], [0.011, -0.008, 4.889], [1.618, 2.817, 4.889], [1.644, 0.934, 5.467], [-4.849, 6.533, 5.59], [-3.242, 9.346, 5.476], [-3.243, 3.75, 5.591], [-1.646, 6.527, 5.627], [3.251, 3.76, 5.468], [-0.004, 3.736, 5.479], [-6.392, 9.356, 7.401], [3.288, 3.808, 7.402], [-3.175, 9.278, 7.434], [-0.029, 3.826, 7.438], [-3.313, 3.74, 7.604], [-4.891, 6.473, 7.602], [-1.642, 6.529, 7.769], [-8.054, 8.422, 7.982], [1.65, 2.835, 7.986], [-1.652, 8.413, 8.122], [-0.015, 5.58, 8.123], [-1.594, 2.811, 8.168], [-4.837, 8.428, 8.16], [-3.322, 5.557, 8.422], [-7.791, 8.468, 9.84], [1.823, 3.035, 9.844], [-1.335, 2.908, 10.063], [-4.618, 8.598, 10.054], [-3.684, 5.345, 10.34], [3.441, 3.795, 10.624], [1.777, 1.07, 10.618], [-3.569, 7.298, 11.067], [-1.934, 4.472, 11.075], [0.377, 3.255, 11.128], [-3.459, 9.902, 11.118], [0.54, 6.189, 11.225], [-0.832, 8.553, 11.211], [-0.375, 4.979, 12.225], [-2.338, 8.389, 12.213], [3.852, 2.96, 12.448], [1.268, 1.831, 12.448], [-2.883, 3.65, 12.764], [-4.749, 6.884, 12.755], [-2.506, 6.032, 13.746], [1.675, 4.061, 13.809], [-6.963, 7.81, 13.801], [-0.795, 2.616, 13.887], [-4.591, 9.201, 13.886], [-0.195, 7.365, 13.917], [-2.369, 8.323, 15.406], [-0.451, 4.996, 15.389], [1.386, 1.758, 15.414], [3.854, 3.095, 15.412], [-4.76, 6.872, 15.447], [-2.904, 3.65, 15.436], [1.69, 4.09, 16.856], [-0.208, 7.346, 16.81], [-6.94, 7.822, 16.882], [-0.746, 2.674, 16.837], [-2.621, 5.95, 16.867], [-4.522, 9.222, 16.862], [1.415, 1.758, 18.274], [-0.466, 5.007, 18.262], [-2.355, 8.281, 18.273], [3.842, 3.157, 18.274], [-2.894, 3.611, 18.277], [-4.782, 6.877, 18.285], [1.69, 4.084, 19.818], [-0.192, 7.335, 19.766], [-6.956, 7.839, 19.784], [-0.739, 2.677, 19.814], [-2.62, 5.94, 19.809], [-4.527, 9.238, 19.786], [-2.898, 3.602, 21.219], [-4.782, 6.896, 21.167], [1.413, 1.75, 21.232], [-0.46, 5.003, 21.22], [-2.367, 8.287, 21.177], [3.85, 3.155, 21.232]]}}, {"contact_face": "(013)", "contact_strains_percent": [1.7, 1.4], "area_angstrom2": 63.6, "formula": "Nb18O63Pt35Zn63", "electron_barrier_eV": 0.09, "hole_barrier_eV": 2.41, "interface_energy_J_per_m2": 1.82, "rough_electron_barrier_at_the_opposite_face_eV": -0.01, "depth_of_the_deepest_atom_whose_bonding_differs_from_the_bulks_angstrom": 5.1, "k_mesh": [4, 4, 1], "largest_force_eV_per_angstrom": 0.092, "relaxation_settled": true, "thickest_mixed_layer_angstrom": 2.4, "contact_atoms": 53, "contact_atoms_over_3.6_angstrom_from_the_semiconductors": 29, "structure_from_the_learned_potential": {"lattice_angstrom": [[6.478, 5.61, 0.0], [-8.097, 2.805, 0.0], [-2.371, 1.013, 37.412]], "species": ["Nb", "Pt", "Pt", "Nb", "Pt", "Nb", "Pt", "Pt", "Pt", "Pt", "Pt", "Pt", "Pt", "Pt", "Nb", "Nb", "Nb", "Pt", "O", "O", "Zn", "O", "Zn", "Zn", "Zn", "Zn", "Zn", "O", "O", "Zn", "O", "O", "O", "O", "Zn", "Zn", "O", "Zn", "Zn", "O", "O", "O", "O", "Zn", "Zn", "Zn", "Zn", "Zn", "Zn", "Zn", "Zn", "Zn", "Zn", "O", "O", "O", "O", "O", "O", "O", "Zn", "Zn", "Zn", "Zn", "Zn", "Zn", "Zn", "O", "O", "O", "O", "O", "O", "O", "Zn", "Zn", "Zn", "Zn", "Zn", "Zn", "Zn", "O", "O", "O", "O", "O", "O", "O", "Zn", "Zn", "Zn", "Zn", "Zn", "Zn", "Zn", "O", "O", "O", "O", "O", "O", "O", "Zn", "Zn", "Zn", "Zn", "Zn", "Zn", "Zn", "O", "O", "O", "O", "O", "O", "O", "Zn", "Zn", "Zn", "Zn", "Zn", "Zn", "Zn", "O", "O", "O", "O", "O", "O", "O", "O", "Zn", "O", "Zn", "Zn", "Zn", "O", "Zn", "Zn", "Nb", "O", "O", "O", "Pt", "O", "Nb", "Pt", "Nb", "Zn", "Pt", "Pt", "Pt", "Pt", "Pt", "Pt", "Nb", "Pt", "Nb", "Pt", "Pt", "Nb", "Pt", "Pt", "Pt", "Nb", "Nb", "Nb", "Pt", "Pt", "Pt", "Pt", "Pt", "Pt", "Nb", "Nb", "Nb", "Pt", "Pt", "Pt"], "cartesian_positions_angstrom": [[0.017, 7.781, -15.742], [1.109, 2.186, -15.722], [3.26, 3.995, -15.712], [-4.332, 4.011, -15.699], [5.422, 5.868, -15.687], [-2.195, 5.874, -15.71], [2.704, 6.813, -15.676], [-1.64, 3.087, -15.654], [0.495, 4.964, -15.676], [-4.815, 2.51, -13.483], [-0.686, 6.346, -13.519], [0.596, 0.75, -13.435], [-2.756, 4.385, -13.41], [4.718, 4.449, -13.299], [-2.089, 1.503, -13.41], [1.983, 5.342, -13.468], [-0.115, 3.476, -13.338], [2.605, 2.65, -13.231], [1.617, 5.902, -11.625], [-1.903, 1.266, -11.252], [-5.208, 3.529, -11.266], [-0.231, 3.744, -11.291], [-1.737, 8.462, -11.179], [-3.46, 5.731, -11.156], [1.516, 2.919, -10.891], [-0.19, 5.727, -10.823], [-2.138, 3.189, -11.132], [-1.876, 6.694, -10.356], [-3.574, 3.93, -10.137], [3.414, 5.382, -11.02], [-6.79, 3.873, -10.136], [3.077, 3.793, -10.046], [0.047, 5.609, -8.848], [-1.66, 2.918, -7.554], [-1.712, 6.572, -8.38], [-3.361, 3.779, -8.193], [3.176, 5.677, -7.519], [-6.557, 3.78, -8.2], [3.186, 3.768, -8.108], [1.544, 2.839, -7.506], [-4.955, 2.805, -7.529], [6.424, 5.581, -7.549], [-3.249, 5.652, -7.551], [1.382, 6.482, -7.742], [-0.023, 4.007, -7.732], [-1.649, 1.014, -7.765], [-4.877, 2.842, -5.522], [-3.204, 5.629, -5.567], [-1.645, 2.844, -5.482], [0.025, 5.606, -5.652], [0.024, -0.049, -5.53], [1.627, 2.799, -5.511], [3.217, 5.595, -5.476], [-6.5, 3.742, -4.917], [3.253, 3.732, -4.926], [-3.258, 3.764, -4.925], [-1.583, 6.52, -4.912], [-1.612, 0.941, -4.969], [-0.005, 3.743, -4.909], [1.616, 6.572, -4.91], [-6.478, 3.74, -2.929], [3.239, 3.74, -2.929], [-3.239, 3.74, -2.929], [-1.619, 6.545, -2.929], [-1.619, 0.935, -2.929], [0.0, 3.74, -2.929], [1.619, 6.545, -2.929], [-4.858, 2.805, -2.296], [-3.239, 5.61, -2.296], [-1.619, 2.805, -2.296], [0.0, 5.61, -2.296], [0.0, 0.0, -2.296], [1.619, 2.805, -2.296], [3.239, 5.61, -2.296], [-4.858, 2.805, -0.316], [-3.239, 5.61, -0.316], [-1.619, 2.805, -0.316], [0.0, 5.61, -0.316], [0.0, 0.0, -0.316], [1.619, 2.805, -0.316], [3.239, 5.61, -0.316], [-6.478, 3.74, 0.316], [3.239, 3.74, 0.316], [-3.239, 3.74, 0.316], [-1.619, 6.545, 0.316], [-1.619, 0.935, 0.316], [0.0, 3.74, 0.316], [1.619, 6.545, 0.316], [-6.478, 3.74, 2.296], [3.239, 3.74, 2.296], [-3.239, 3.74, 2.296], [-1.619, 6.545, 2.296], [-1.619, 0.935, 2.296], [0.0, 3.74, 2.296], [1.619, 6.545, 2.296], [-4.858, 2.805, 2.929], [-3.239, 5.61, 2.929], [-1.619, 2.805, 2.929], [0.0, 5.61, 2.929], [0.0, 0.0, 2.929], [1.619, 2.805, 2.929], [3.239, 5.61, 2.929], [-4.848, 2.81, 4.898], [-3.257, 5.602, 4.913], [-1.624, 2.793, 4.898], [-0.032, 5.62, 4.876], [0.003, -0.011, 4.906], [1.634, 2.809, 4.906], [3.246, 5.594, 4.908], [-6.474, 3.737, 5.522], [3.244, 3.737, 5.597], [-3.233, 3.738, 5.569], [-1.637, 6.531, 5.589], [-1.611, 0.926, 5.533], [-0.002, 3.756, 5.493], [1.598, 6.533, 5.487], [1.555, 6.509, 7.427], [-0.008, 3.777, 7.437], [-6.438, 3.754, 7.488], [-1.623, 6.493, 7.544], [-3.198, 3.65, 7.539], [3.182, 3.81, 7.587], [-1.604, 0.949, 7.507], [-1.538, 2.805, 8.123], [3.207, 5.717, 8.08], [-4.863, 2.748, 8.087], [1.55, 2.801, 8.085], [-1.569, 8.38, 8.125], [-3.259, 5.56, 8.271], [-0.019, 5.602, 8.28], [-3.028, 3.62, 10.286], [-0.072, 0.046, 10.013], [3.12, 3.914, 10.004], [-4.763, 2.425, 10.02], [1.348, 2.979, 10.078], [-1.223, 2.889, 10.14], [-1.651, 0.977, 10.521], [3.041, 5.874, 10.113], [0.146, 5.554, 10.25], [-3.614, 5.43, 10.294], [-5.464, 4.245, 10.487], [-2.056, 6.549, 10.761], [-7.278, 3.186, 11.844], [1.428, 6.629, 12.22], [-4.147, 5.401, 12.245], [-5.392, 3.847, 12.522], [-0.514, 4.425, 12.58], [-1.49, 7.102, 12.685], [-0.242, 1.847, 12.681], [4.19, 5.724, 12.655], [-2.83, 2.799, 12.704], [2.099, 3.847, 12.632], [0.407, 7.724, 14.694], [1.472, 2.172, 14.765], [-1.718, 5.794, 14.863], [0.975, 4.982, 14.794], [5.812, 5.879, 14.856], [3.074, 6.824, 14.814], [-3.926, 3.997, 14.914], [3.692, 4.088, 14.883], [-1.269, 3.09, 14.959], [2.538, 5.287, 17.111], [-1.77, 1.52, 17.129], [0.416, 3.413, 17.089], [-7.162, 3.436, 17.089], [-5.013, 5.301, 17.106], [-2.863, 7.146, 17.136], [-2.318, 4.346, 17.208], [-0.165, 6.249, 17.145], [-4.499, 2.489, 17.162], [-3.433, 5.623, 19.409], [-1.255, 7.5, 19.4], [-5.58, 3.758, 19.405], [1.444, 6.569, 19.416], [-2.892, 2.819, 19.452], [-0.715, 4.72, 19.43], [-0.192, 1.914, 19.425], [1.962, 3.769, 19.436], [4.121, 5.635, 19.448]]}, "structure_relaxed_in_r2scan": {"lattice_angstrom": [[6.478, 5.61, 0.0], [-8.097, 2.805, 0.0], [-2.278, 0.997, 37.392]], "species": ["Nb", "Pt", "Pt", "Nb", "Pt", "Nb", "Pt", "Pt", "Pt", "Pt", "Pt", "Pt", "Pt", "Pt", "Nb", "Nb", "Nb", "Pt", "O", "O", "Zn", "O", "Zn", "Zn", "Zn", "Zn", "Zn", "O", "O", "Zn", "O", "O", "O", "O", "Zn", "Zn", "O", "Zn", "Zn", "O", "O", "O", "O", "Zn", "Zn", "Zn", "Zn", "Zn", "Zn", "Zn", "Zn", "Zn", "Zn", "O", "O", "O", "O", "O", "O", "O", "Zn", "Zn", "Zn", "Zn", "Zn", "Zn", "Zn", "O", "O", "O", "O", "O", "O", "O", "Zn", "Zn", "Zn", "Zn", "Zn", "Zn", "Zn", "O", "O", "O", "O", "O", "O", "O", "Zn", "Zn", "Zn", "Zn", "Zn", "Zn", "Zn", "O", "O", "O", "O", "O", "O", "O", "Zn", "Zn", "Zn", "Zn", "Zn", "Zn", "Zn", "O", "O", "O", "O", "O", "O", "O", "Zn", "Zn", "Zn", "Zn", "Zn", "Zn", "Zn", "O", "O", "O", "O", "O", "O", "O", "O", "Zn", "O", "Zn", "Zn", "Zn", "O", "Zn", "Zn", "Nb", "O", "O", "O", "Pt", "O", "Nb", "Pt", "Nb", "Zn", "Pt", "Pt", "Pt", "Pt", "Pt", "Pt", "Nb", "Pt", "Nb", "Pt", "Pt", "Nb", "Pt", "Pt", "Pt", "Nb", "Nb", "Nb", "Pt", "Pt", "Pt", "Pt", "Pt", "Pt", "Nb", "Nb", "Nb", "Pt", "Pt", "Pt"], "cartesian_positions_angstrom": [[-0.016, 7.74, -15.751], [1.078, 2.163, -15.747], [3.185, 3.993, -15.74], [-4.358, 3.995, -15.764], [5.399, 5.833, -15.686], [-2.227, 5.853, -15.733], [2.709, 6.796, -15.674], [-1.673, 3.041, -15.646], [0.451, 4.931, -15.697], [-4.864, 2.533, -13.549], [-0.762, 6.346, -13.543], [0.585, 0.732, -13.474], [-2.805, 4.372, -13.429], [4.611, 4.373, -13.35], [-2.04, 1.459, -13.402], [1.929, 5.375, -13.51], [-0.164, 3.509, -13.335], [2.515, 2.643, -13.233], [1.619, 5.96, -11.677], [-1.877, 1.256, -11.269], [-5.176, 3.554, -11.306], [-0.208, 3.757, -11.31], [-1.709, 8.494, -11.175], [-3.433, 5.726, -11.169], [1.523, 2.941, -10.856], [-0.186, 5.765, -10.847], [-2.15, 3.201, -11.2], [-1.892, 6.728, -10.369], [-3.565, 3.918, -10.145], [3.417, 5.352, -11.104], [-6.76, 3.883, -10.156], [3.1, 3.799, -10.058], [0.066, 5.62, -8.91], [-1.634, 2.913, -7.578], [-1.672, 6.556, -8.391], [-3.34, 3.776, -8.205], [3.201, 5.678, -7.531], [-6.534, 3.769, -8.213], [3.214, 3.769, -8.119], [1.564, 2.831, -7.528], [-4.932, 2.796, -7.541], [6.438, 5.578, -7.568], [-3.224, 5.652, -7.556], [1.384, 6.456, -7.726], [0.007, 4.039, -7.724], [-1.629, 1.013, -7.786], [-4.871, 2.835, -5.536], [-3.196, 5.629, -5.576], [-1.636, 2.85, -5.504], [0.022, 5.606, -5.631], [0.035, -0.044, -5.548], [1.627, 2.806, -5.529], [3.22, 5.598, -5.489], [-6.49, 3.746, -4.914], [3.26, 3.73, -4.923], [-3.253, 3.764, -4.922], [-1.584, 6.529, -4.902], [-1.604, 0.942, -4.966], [-0.0, 3.728, -4.888], [1.632, 6.577, -4.89], [-6.478, 3.74, -2.929], [3.239, 3.74, -2.929], [-3.239, 3.74, -2.929], [-1.619, 6.545, -2.929], [-1.619, 0.935, -2.929], [0.0, 3.74, -2.929], [1.619, 6.545, -2.929], [-4.858, 2.805, -2.296], [-3.239, 5.61, -2.296], [-1.619, 2.805, -2.296], [0.0, 5.61, -2.296], [0.0, 0.0, -2.296], [1.619, 2.805, -2.296], [3.239, 5.61, -2.296], [-4.858, 2.805, -0.316], [-3.239, 5.61, -0.316], [-1.619, 2.805, -0.316], [0.0, 5.61, -0.316], [0.0, 0.0, -0.316], [1.619, 2.805, -0.316], [3.239, 5.61, -0.316], [-6.478, 3.74, 0.316], [3.239, 3.74, 0.316], [-3.239, 3.74, 0.316], [-1.619, 6.545, 0.316], [-1.619, 0.935, 0.316], [0.0, 3.74, 0.316], [1.619, 6.545, 0.316], [-6.478, 3.74, 2.296], [3.239, 3.74, 2.296], [-3.239, 3.74, 2.296], [-1.619, 6.545, 2.296], [-1.619, 0.935, 2.296], [0.0, 3.74, 2.296], [1.619, 6.545, 2.296], [-4.858, 2.805, 2.929], [-3.239, 5.61, 2.929], [-1.619, 2.805, 2.929], [0.0, 5.61, 2.929], [0.0, 0.0, 2.929], [1.619, 2.805, 2.929], [3.239, 5.61, 2.929], [-4.857, 2.834, 4.911], [-3.268, 5.61, 4.918], [-1.641, 2.813, 4.921], [-0.04, 5.643, 4.873], [-0.014, 0.01, 4.911], [1.625, 2.826, 4.898], [3.235, 5.614, 4.909], [-6.491, 3.76, 5.516], [3.23, 3.754, 5.586], [-3.251, 3.758, 5.593], [-1.648, 6.548, 5.573], [-1.629, 0.938, 5.538], [-0.002, 3.778, 5.469], [1.59, 6.552, 5.481], [1.533, 6.539, 7.429], [0.012, 3.83, 7.417], [-6.488, 3.82, 7.489], [-1.651, 6.528, 7.533], [-3.232, 3.695, 7.601], [3.157, 3.847, 7.574], [-1.644, 0.969, 7.537], [-1.519, 2.845, 8.018], [3.164, 5.727, 8.114], [-4.942, 2.775, 8.059], [1.542, 2.856, 8.143], [-1.593, 8.405, 8.106], [-3.306, 5.673, 8.267], [-0.046, 5.644, 8.274], [-3.127, 3.653, 9.928], [-0.113, 0.067, 9.996], [3.104, 3.96, 10.198], [-4.822, 2.484, 9.99], [1.283, 3.075, 10.151], [-1.294, 2.983, 10.065], [-1.647, 1.094, 10.374], [3.06, 5.948, 10.172], [0.085, 5.565, 10.244], [-3.634, 5.452, 10.301], [-5.513, 4.334, 10.523], [-2.078, 6.586, 10.772], [-7.318, 3.207, 11.789], [1.42, 6.68, 12.155], [-3.73, 4.829, 12.202], [-5.425, 3.84, 12.519], [-0.45, 4.304, 12.471], [-1.331, 7.042, 12.65], [-0.327, 1.761, 12.714], [4.138, 5.723, 12.729], [-2.819, 2.807, 12.678], [2.192, 3.88, 12.677], [0.466, 7.692, 14.678], [1.494, 2.126, 14.72], [-1.695, 5.732, 14.808], [1.005, 4.915, 14.775], [5.85, 5.765, 14.858], [3.102, 6.779, 14.829], [-3.934, 3.962, 14.952], [3.728, 3.996, 14.938], [-1.242, 3.06, 14.946], [2.571, 5.275, 17.1], [-1.74, 1.477, 17.103], [0.447, 3.378, 17.048], [-7.139, 3.395, 17.08], [-4.994, 5.258, 17.112], [-2.81, 7.095, 17.15], [-2.288, 4.298, 17.177], [-0.123, 6.229, 17.117], [-4.486, 2.452, 17.165], [-3.415, 5.569, 19.401], [-1.199, 7.463, 19.401], [-5.555, 3.736, 19.397], [1.497, 6.529, 19.394], [-2.842, 2.765, 19.436], [-0.694, 4.677, 19.393], [-0.147, 1.882, 19.376], [1.988, 3.737, 19.402], [4.165, 5.582, 19.424]]}}], "notes_on_the_results": {"notes": ["in cell 4 one or more of the contact's atoms have at least four O neighbours, as in their oxide, which the mixed layer's thickness can miss; the barrier is that of this reacted interface", "in cells 2 and 3 the two interfaces together hold much more O than the semiconductor's formula gives, as the search could add and remove atoms; a real contact with less O to draw on could have another barrier", "at electron barriers under 0.37 eV the Fermi level is inside r²SCAN's own conduction band, whose electrons may hold the barrier up", "in 2 of its 4 cells the two crystals have mixed, so the interface isn't abrupt: the barrier there is that of the mixed layer found, and not of the contact's own crystal and face, and the interface energy includes the heat of that reaction, as far as this thin cell and short search let it go", "the search could add or remove atoms at the chemical potentials given, as if from a reservoir, and the interface energy includes what that gained; had the two crystals been their only source, with pure elements left over, the same cells would give 1.90 J/m², or less if those elements reacted in turn"]}, "run_times": ["structure search with the learned potential PET-MAD, 8 runs (125 to 179 atoms): 589 to 778 s each on 16 vCPUs (AMD EPYC).", "r²SCAN relaxation in our DFT code, 4 runs (125 to 179 atoms): 228 to 1,024 s each on 16 vCPUs (Intel Xeon).", "r²SCAN single point in our DFT code (178 atoms): 3,130 s on 16 vCPUs (Intel Xeon).", "r²SCAN single point in our DFT code, 3 runs (125 to 179 atoms): 235 to 465 s each on 16 vCPUs (Intel Xeon)."]}